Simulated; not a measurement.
{"material": "amorphous As₂₅In₅Se₇₀", "family": "selector and phase-change alloys", "design": {"base": "Se", "second": "As", "second_percent": 25, "third": "In", "third_percent": 5, "fourth": null, "fourth_percent": 0}, "nominal_atomic_percent": {"As": 25.0, "In": 5.0, "Se": 70.0}, "method": "A learned potential (a NEP) cooled 6 melts of about 100 atoms (starting temperature 1200 K) at 0.7 K/ps, under 0.3 GPa, and another, PET-MAD, annealed them. r²SCAN+rVV10 then relaxed each glass's atoms and volume at 0 K. The melts were cooled under a load, which was chosen to bring six trial glasses near their measured densities. So fast a quench leaves more disorder than a real glass has, and the composition may really crystallise or unmix. VASP then calculated the cells in r²SCAN+rVV10 at one k-point, without spin. A cell counts as relaxed if no force is over 0.15 eV/Å. A learned potential proposes how the ions follow a strain or a field, and directions in which it slides are pinned. That can leave one cell's modulus a fifth too high. The moduli are Voigt's averages, an upper bound. Neighbours are counted within 0.4 Å of the sum of their covalent radii but not across four-membered rings, and their means are over the atoms. The mean bond length averages each kind of bond's median. The formation energy is from the elements' crystals and molecules, whose runs had their own cutoff and k-meshes, with no correction. The electrons' responses are plain r²SCAN's. The spectrum is of independent electrons on a finer mesh, with the empty bands raised by HSE06's shift. Tauc's line is fitted where α is 100,000 to 400,000 per cm. The index is at 1550 nm, from that spectrum alone. The index leaves out the defects' absorption, below the Tauc gap or under 0.25 eV in r²SCAN. A nearly gapless cell's index can be a fifth from the others'.", "check_against_measurements": {"summary": "Against measurements on chalcogenide films and glasses, this method's mean error, and its root-mean-square error in a change, were: density 3% low and 4% (32 cases, and 1 with no value); Young's modulus 14% low and 20% (32 cases); index 7% high and 11% (18 cases); dielectric constant κ 4% high and 24% (8 cases, and 2 with no value); Tauc gap 22% low and 29% (27 cases). Over amorphous materials of all sorts, they were 1% high and 2% for 50 bond lengths, and 1% high and 13% for 53 coordination numbers. Between like materials the Tauc gap did no better than predicting no change. There were too few cases to judge dielectric constant κ. No formation energy or thermal conductivity was compared.", "properties": {"density": {"bar": "met", "least_change_taken_as_resolved": "10%"}, "Young's modulus": {"bar": "missed, with an error in a change of 20%, against a bar of 13% and 44% for predicting no change", "least_change_taken_as_resolved": "22%"}, "refractive index": {"bar": "missed, with an error in a change of 11%, against a bar of 3.5% and 22% for predicting no change", "least_change_taken_as_resolved": "13%"}, "mean bond length": {"bar": "missed, with an error in a change of 2.7% among films, against a bar of 2% and 22% for predicting no change", "least_change_taken_as_resolved": "4%"}, "mean coordination number": {"bar": "missed, with an error in a change of 13% (15% among films), against a bar of 10% and 69% for predicting no change", "least_change_taken_as_resolved": "17%"}}, "failed": {"Tauc gap, between like materials": "an error in a change of 29%, against a bar of 9% and 24% for predicting no change"}}, "remarks": ["Tauc's line is fitted to the cells' mean r²SCAN spectrum of independent electrons, raised by that much, where α is 100,000 to 400,000 cm⁻¹."], "density_g_per_cm3": {"mean": 4.535, "standard_error": 0.023, "cells": 6}, "youngs_modulus_gpa": {"mean": 16.916, "standard_error": 0.47, "cells": 6}, "refractive_index": {"mean": 2.85, "standard_error": 0.048, "cells": 4}, "tauc_gap_ev": {"mean": 1.506, "standard_error": 0.075, "cells": 4}, "mean_coordination": {"mean": 2.41, "standard_error": 0.014, "cells": 6}, "mean_bond_length_angstrom": {"mean": 2.452, "standard_error": 0.003, "cells": 6}, "formation_energy_ev_per_atom": {"mean": -0.064, "standard_error": 0.002, "cells": 6}, "reuss_lower_bound_on_youngs_modulus_gpa": 15.461, "neighbours": {"As": {"As": {"number": 0.04, "median_distance_angstrom": 2.542}, "Se": {"number": 2.967, "median_distance_angstrom": 2.427}}, "In": {"Se": {"number": 4.3, "median_distance_angstrom": 2.645}}, "Se": {"As": {"number": 1.06, "median_distance_angstrom": 2.427}, "In": {"number": 0.307, "median_distance_angstrom": 2.645}, "Se": {"number": 0.695, "median_distance_angstrom": 2.358}}}, "spectrum": {"note": "Near and below the gap it includes the defect states that so fast a quench leaves.", "photon_energy_ev": [0.5, 1.0, 1.5, 2.0, 2.5, 3.0, 3.5, 4.0, 4.5], "epsilon_2": [11.815, 2.533, 0.969, 2.058, 5.311, 7.994, 9.224, 9.65, 9.308]}, "notes_on_the_results": {"remarks": ["Cell 1 gave no response to a field. Its gap in r²SCAN is under 0.25 eV, which is too narrow for a finite field.", "Cell 2 gave no response to a field. Its gap in r²SCAN is under 0.25 eV, which is too narrow for a finite field.", "Cell 3 gave no response to a field. Its gap in r²SCAN is under 0.25 eV, which is too narrow for a finite field.", "HSE06's highest filled and lowest empty levels at Γ, which may be a defect's, lie 0.14, 0.18, 0.27, 1.64 eV apart in the cells. It puts the six levels on each side of the gap 0.44 eV further apart, on average, than r²SCAN does.", "The cells' own indices are 2.781, 2.783, 2.849, 2.983, and those cells' mean density is 4.542 g/cm³."]}, "run_times": ["melt and quench on a learned NEP in LAMMPS, and an anneal on PET-MAD-S 1.6, 6 runs (100 atoms): 1,077 to 1,416 s each on 4 vCPUs (AMD EPYC).", "r²SCAN+rVV10 relaxation in VASP, 6 runs (100 atoms): 458 to 2,667 s each on 16 vCPUs (AMD EPYC, Intel Xeon).", "r²SCAN response to a field in VASP, with no result, 3 runs: 102 to 257 s each on 16 vCPUs (AMD EPYC).", "r²SCAN+rVV10 elastic constants in VASP, 6 runs (100 atoms): 672 to 1,582 s each on 16 vCPUs (AMD EPYC, Intel Xeon).", "HSE06 levels in VASP, 4 runs (100 atoms): 213 to 407 s each on 16 vCPUs (AMD EPYC).", "r²SCAN optical spectrum in VASP, 4 runs (100 atoms): 475 to 1,407 s each on 16 vCPUs (AMD EPYC, Intel Xeon).", "r²SCAN response to a field in VASP (100 atoms): 1,444 s on 16 vCPUs (AMD EPYC).", "r²SCAN+rVV10 force constants in VASP (100 atoms): 468 s on 16 vCPUs (Intel Xeon)."]}